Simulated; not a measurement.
{"formula": "ZrPd9Bi2", "space_group": "P4/mmm", "property": "electric field gradients and quadrupole couplings", "method": {"name": "r²SCAN", "program": "our DFT code", "known_error": "In our tests on 74 crystals, 83 quadrupole couplings of various elements lay typically 10% from the measured ones, and within 25% four times in five, though small ones can be far off."}, "notes": ["The gradients are for atoms at rest. Vzz is the tensor's principal value of largest size. A coupling is the size of eQVzz/h, for the isotope's tabulated quadrupole moment Q (Stone, IAEA, INDC(NDS)-0833, 2021, and for Bi arXiv:2503.19488). A site's number counts its element's sites in the structure's order. The gradients are calculated with harder PAW data than usual, which can change the gradients at elements other than Bi by about a tenth.", "Spin–orbit coupling is left out, which can move the gradients at and beside Bi. In our tests it moved some heavy elements' by next to nothing, and Bi's in Bi₂Se₃ by over half."], "caution": "Some of these results are doubtful; see the notes after them.", "values": {"sites": {"Zr": {"Vzz_1e21_V_per_m2": 1.32, "asymmetry": 0.0, "isotope": "91Zr", "quadrupole_coupling_size_MHz": 5.61, "highest_NQR_line_MHz": 1.68}, "Pd1": {"Vzz_1e21_V_per_m2": -9.51, "asymmetry": 0.0, "isotope": "105Pd", "quadrupole_coupling_size_MHz": 152, "highest_NQR_line_MHz": 45.5}, "Pd2": {"Vzz_1e21_V_per_m2": -8.26, "asymmetry": 0.21, "isotope": "105Pd", "quadrupole_coupling_size_MHz": 132, "highest_NQR_line_MHz": 39.2}, "Pd3": {"Vzz_1e21_V_per_m2": -8.56, "asymmetry": 0.0, "isotope": "105Pd", "quadrupole_coupling_size_MHz": 137, "highest_NQR_line_MHz": 41.0}, "Pd4": {"Vzz_1e21_V_per_m2": -9.97, "asymmetry": 0.25, "isotope": "105Pd", "quadrupole_coupling_size_MHz": 159, "highest_NQR_line_MHz": 47.1}, "Bi": {"Vzz_1e21_V_per_m2": 6.09, "asymmetry": 0.0, "Vzz_axis": "along c", "isotope": "209Bi", "quadrupole_coupling_size_MHz": 62.1, "highest_NQR_line_MHz": 10.4}}}, "structure": {"cell": {"a": 4.061, "c": 12.254}, "sites": [["Zr", "1a", 0, 0, 0], ["Pd", "1c", 0.5, 0.5, 0], ["Pd", "2e", 0, 0.5, 0.5], ["Pd", "2h", 0.5, 0.5, 0.3293], ["Pd", "4i", 0, 0.5, 0.1573], ["Bi", "2g", 0, 0, 0.3323]], "relaxed_in": "r²SCAN", "starting_structure": "a calculated one from the Alexandria database"}, "ground_state": {"method": "r²SCAN", "program": "our DFT code", "energy_above_hull_meV_per_atom": 22, "magnetic_order": "none"}, "notes_on_the_results": {"notes": ["At Bi, a coarser mesh of k-points changes the gradient by 19%.", "By Löwdin's projections, Bi's p orbital along the axis of Vzz holds 1.02 electrons, and the two across it 1.04 each on average. These counts move charge from anions to cations, so they compare only between sites with like neighbours, and to about 0.03 electron. In our tests an imbalance of under 0.2 electron followed the gradient poorly.", "The gradient at Pd1, Pd2, Pd3 and Pd4 is what is left of large parts that cancel. In our repeats of gradients over 0.3 × 10²¹ V/m² that passed our other checks, our DFT code's and VASP's sizes differed by over a quarter at 3 of 36 sites of Pd and 12 of 55 of Pt.", "At Zr, Pd1, Pd2, Pd3 and Pd4, a coarser mesh of k-points may change the gradient by up to a quarter, or by 0.04 × 10²¹ V/m² where it is small."]}, "run_times": {"this_property": ["Our DFT code, r²SCAN single point with electric field gradients (12 atoms, 968 k-points, 800 eV cutoff): 41 s on 16 vCPUs (AMD EPYC).", "Our DFT code, r²SCAN single point with electric field gradients (12 atoms, 432 k-points, 800 eV cutoff): 73 s on 4 vCPUs (AMD EPYC).", "Our DFT code, r²SCAN single point (12 atoms, 432 k-points): 35 s on 4 vCPUs (AMD EPYC).", "Together these used 18 vCPU-minutes."]}}